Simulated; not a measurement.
{"step": "TiBr4* → TiBr3* + Br*", "covered_by": "C2H5*, 8 in the cell, or 5.7 a nm²", "face": "Al₃Ti(110)", "about": "Part of a network of reactions for the thermal atomic layer deposition of Al3Ti on itself. The slab was cut from the crystal at rev-vdW-DF2's lattice (a = 3.833, c = 8.610 Å), and is 8.1 Å thick, with its lowest 57% of atoms held and Al outermost. In rev-vdW-DF2 it had the lowest surface energy of 23 endings of 9 low-index faces that aren't polar, each in its smallest cell, at chemical potentials midway between those of the film's equilibria with its two neighbouring solids. In rev-vdW-DF2's tests of this slab with Cl, CO and an adatom, a finer k-mesh than the energies' moved an energy of adsorption by up to 0.03 eV (1.9%), a wider cell (where the site was the same) by 0.007 eV (0.5%), and more held layers by 0.07 eV (4.5%), where the percentages are of those energies' mean size.", "method": "Plane-wave PAW DFT in our DFT code. rev-vdW-DF2 made the structures and vibrations, from starts that learned potentials proposed, and r²SCAN+rVV10, optB88-vdW and RPBE are single points on those structures. optB88-vdW is close kin to rev-vdW-DF2, so their agreement shows little. RPBE has no dispersion, so it binds large fragments too weakly, to the slab and to each other. A star marks what is adsorbed. Energies are electronic, with no zero-point energy unless they say so. PET-MAD ran with D3 dispersion. The slab is Al66Ti18, with its lowest 48 atoms held, in a cell of 1.40 nm² by 30 Å, with a dipole correction. Its k-mesh is 2×2 shifted for structures and 3×3 shifted for energies, which are extrapolated from a Gaussian smearing of 0.2 eV. Each energy had a search for lower electronic states. rev-vdW-DF2's also tested for a magnet, and the other methods have spin only where it found one. In a bond or a structure the slab's atoms are marked (s) and the layer's (l), and z is from the slab's highest atom under the layer alone. Atoms count as bonded within 1.22 times the sum of their covalent radii plus 0.1 Å, and hollows of different stacking aren't told apart. Wavenumbers are with the slab held still, so by the reduced mass the stretch of a bond to one of its atoms is too low, by up to about half where that atom is much the lighter. The layer is held still too, so the stretch of a heavy atom's bond to one of its light atoms can be several times too low. The layer's copies are spectators, and whatever the equation names is added to them. Every structure has that same count, which stay whole on the slab but are arranged anew, and its energy is taken against the layer alone, as its own search arranged it, which needn't be the lowest way. What is added can squeeze the spectators into the rest of a small cell, which can cost more than on a wide face at this coverage. Only a metal atom that is added, bare or in a complex, may bond to spectators, and not if one of its ligands is their like. Any other bond to one counts as another species, and so as another step. Whether such a layer would form, or last at a process's temperature, isn't tested here. Each reactant and product is at its lowest found, in a cell of its own with the whole layer. But TiBr4* was sought by landing the free molecule, so a lower form may lie behind a barrier. A path may pass through such a form, and the values still count from the given one.", "the_layer_alone_in_rev-vdW-DF2": {"copies_by_their_bonds": {"C to 1 Al": 8}}, "search": "The learned potential PET-MAD began 18 scans and 40 guesses with the bonds half made, tried tops in 80 further arrangements of the spectators, and refined the lowest. DFT tried 4 of its lowest paths, and a lower one may exist. Moves between sites, of the spectators too, are taken to be faster than the step.", "known_errors": ["Against 15 barriers of small molecules on Ru, Rh, Ir and NiAl, derived from measurements (three are those of functionals that match molecular beams, one of them RPBE), the mean absolute error was 0.41 eV (46% of the mean size) in rev-vdW-DF2, 0.50 (55%) in r²SCAN+rVV10, 0.35 (39%) in optB88-vdW and 0.16 (18%) in RPBE. On average rev-vdW-DF2 put the 7 from the gas 0.56 eV (77%) too low, the 5 splittings on the surface 0.29 eV (31%) too low and the 3 recombinations 0.28 eV (22%) too high. In rev-vdW-DF2, 29 differences between them of over 0.2 eV (0.87 on average) were 58% off, and 86% had the right sign. So rev-vdW-DF2 missed our pass mark (0.2 eV and 25%, with differences under 50% off and 85% right in sign). RPBE met it. Trends between faces are barely tested. No measured case had a halogen, a precursor or a large ligand, or was on Mo or a silicide.", "In all 26 whole reactions that were checked against tabulated enthalpies (of metal halides, carbonyls and RuO₄), all four methods put the way from the gaseous precursor to the film too far uphill, by a mean 1.6 to 1.9 eV a molecule (47% to 57% of the mean size). Their spread doesn't show this error, and how it's shared among the steps is unknown.", "That check is of clean faces. Among spectators only two values were checked, water's binding among O on Ru and CO's barrier to burning among O on Rh (with 0.44 of a layer, against the measured 0.5), and the mean absolute error was 0.18 eV (20% of the mean size) in rev-vdW-DF2, 0.33 (37%) in r²SCAN+rVV10, 0.18 (21%) in optB88-vdW and 0.27 (30%) in RPBE. These are too few for a pass.", "A lower arrangement may exist. A fragment that is no step's reactant has seldom had such a start.", "Of 161 random states and tops on covered faces, a search twice as long from another seed found one lower by over 0.1 eV for 29 (18%), by 1.12 eV at most, and only a higher one for 25. It found one for 1 of the 2 that had none.", "In 14 random cases with no spin in the narrower cells, VASP's r²SCAN+rVV10 gave the saddles' heights over their two ends within 0.008 eV of this program's on average (1.0% of their mean size), and 0.04 eV at worst."], "outcome": "On the lowest proposed path DFT couldn't converge this step's saddle, so the barrier is only an estimate, which may be too high or too low. The top is no stationary point: DFT relaxed it with its reacting coordinates held where PET-MAD's path was highest, and with springs on any other bond within the adsorbate that was about to part. ", "top_above_the_reactants_eV": {"clean": {"rev-vdW-DF2": 0.28, "r²SCAN+rVV10": 0.24, "optB88-vdW": 0.27, "RPBE": 0.21}}, "top_above_the_free_molecule_eV": {"clean": {"rev-vdW-DF2": -2.02, "r²SCAN+rVV10": -2.23, "optB88-vdW": -2.04, "RPBE": -0.8}}, "in_rev-vdW-DF2": {"apart": {"TiBr4*": "it lies clear of the slab"}, "at_the_top": {"bonds_to_the_slab_Å": {"Br4–Al(s)": [2.53, 2.57]}, "own_bonds_Å": {"Ti1–Br2": 2.38, "Ti1–Br3": 2.36, "Ti1–Br5": 2.36}, "bader_charge_e": "not given, as its basins were doubtful", "work_function_eV": {"the_layer_alone": 4.45, "with_it": 4.86}, "moment_of_the_cell_μB": 0.9, "wavenumbers_cm-1": "20 24 27 42 48 54 58 67 71 99 101 145 244 340 353", "to_the_nearest_spectators_Å": ["Ti1–H(l) 2.10", "Ti1–C(l) 2.63", "Br4–H(l) 2.80", "Br4–H(l) 2.84"], "structure_Å": "Ti1 0.00 0.00 4.84; Br2 -1.98 -1.13 5.50; Br3 -0.22 2.32 5.21; Br4 0.63 2.04 1.72; Br5 2.00 -0.84 5.78; Al(s) -0.79 1.62 -0.39; Al(s) 1.98 1.63 -0.38; H(l) 0.47 -1.62 3.59; C(l) -0.01 -1.38 2.60; H(l) 2.82 0.55 2.62; H(l) -2.14 2.54 2.05"}}, "notes": ["TiBr4* is bound differently on the clean face (Ti to 4 Al and 1 Ti; Br to 1 Al (×4)), so the two faces' values are of unlike states.", "The clean face's top is no saddle.", "The two faces' tops are bound in unlike ways, so their difference includes a change of path.", "In RPBE the reactant lies above the free molecule at this structure, so barriers and rates from that state mean little there."], "doubts": ["Some of these results are doubtful; see the notes after them."], "notes_on_the_results": {"doubts": ["TiBr4* on the clean face has a moment in r²SCAN+rVV10 that differs from rev-vdW-DF2's by over 2 μB, so that energy may include the slab's own magnetism.", "TiBr4* on the clean face had the program's warning on its electronic state: unconfirmed state.", "The top had the program's warning on its electronic state: unconfirmed state.", "The clean face's top has a moment in r²SCAN+rVV10 that differs from rev-vdW-DF2's by over 2 μB, so that energy may include the slab's own magnetism."]}, "run_times": ["a search for a fragment's layers with the learned potential PET-MAD (182 atoms): 11,547 s on 16 vCPUs (AMD EPYC).", "anneals by molecular dynamics, and relaxations with a learned potential, and not DFT (140 atoms): 46 s on one shared H100.", "relaxations with a learned potential, and not DFT (140 atoms): 2 s on one shared H100.", "rev-vdW-DF2 relaxation of a slab in our DFT code, 5 runs (140 atoms): 235 to 342 s each on 16 vCPUs (AMD EPYC, Intel Xeon).", "rev-vdW-DF2 single point on a slab in our DFT code, with a search for lower electronic states, 3 runs (140 atoms): 42 to 373 s each on 16 vCPUs (AMD EPYC, Intel Xeon).", "a search for a fragment's poses with the learned potential PET-MAD (89 atoms): 945 s on 16 vCPUs (Intel Xeon).", "a search for a step's saddles with the learned potential PET-MAD, 2 runs (89 to 145 atoms): 1,048 to 2,796 s each on 16 vCPUs (Intel Xeon).", "a search for a fragment's poses among spectators with the learned potential PET-MAD (145 atoms): 1,104 s on 16 vCPUs (AMD EPYC).", "rev-vdW-DF2 search for a saddle and its ends in our DFT code, with the learned potential PET-MAD choosing the steps (145 atoms): 4,083 s on 16 vCPUs (AMD EPYC).", "r²SCAN+rVV10 single point on a slab in our DFT code, with a search for lower electronic states (140 atoms): 210 s on 16 vCPUs (Intel Xeon).", "optB88-vdW single point on a slab in our DFT code, with a search for lower electronic states (140 atoms): 65 s on 16 vCPUs (Intel Xeon).", "RPBE single point on a slab in our DFT code, with a search for lower electronic states (140 atoms): 79 s on 16 vCPUs (Intel Xeon).", "rev-vdW-DF2 single point on a slab in our DFT code, with a search for lower electronic states (145 atoms): 155 s on 32 vCPUs (AMD EPYC).", "r²SCAN+rVV10 single point on a slab in our DFT code, with a search for lower electronic states (145 atoms): 1,372 s on 32 vCPUs (AMD EPYC).", "optB88-vdW single point on a slab in our DFT code, with a search for lower electronic states (145 atoms): 434 s on 32 vCPUs (Intel Xeon).", "RPBE single point on a slab in our DFT code, with a search for lower electronic states (145 atoms): 103 s on 32 vCPUs (AMD EPYC).", "rev-vdW-DF2 force constants of an adsorbate by finite differences in our DFT code (145 atoms): 1,002 s on 16 vCPUs (Intel Xeon)."]}